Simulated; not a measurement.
{"material": "amorphous SiO₂/largely crystalline HfO₂ with an oxide layer of 75% Ti and 25% Ga", "family": "dipole layers between amorphous silica and largely crystalline hafnia", "design": {"dopant": "Ga", "codopant": "Ti", "share": 75}, "added_cations_1e14_per_cm2": {"Ga": 1.81, "Ti": 5.44}, "method": "Learned potentials made this structure. NEP89 quenched the two films, and PET-MAD relaxed them, and then, with every mass set to 25 u, melted the middle of the stack at 5000 K, held it at 3200 K for 4.5 ps, cooled it to 1400 K in 9 ps and then to 100 K, and relaxed it. r²SCAN at 500 eV (PAW, Γ point, dipole correction) then relaxed it for up to 12 steps, towards 0.12 eV/Å. Atoms tagged 0 stayed where the potentials put them, and those tagged 2 moved as one body. The undoped stacks' and crystalline oxides' values were calculated beforehand in the DFT code, with the same PAW files. A threshold shift is the vacuum step of a blank, which is the same stack with a layer of HfO₂, less this stack's.", "check_against_measurements": "This method missed its check: for six elements, differences between mean shifts were 0.32 V off, where 0.25 was allowed and predicting no change gives 0.44. That supports a large change's direction, and not its size. The other quantities are unchecked. No measured shift was compared for Ga. Measured with Ti alone, in other stacks: about +0.25 V for 1 nm of its oxide (Maeng et al., Applied Physics Letters 96, 082905, 2010).", "limits": "There is no silicon channel, gate metal or fixed charge, and the layer was put at the interface by hand. The potentials have no explicit long-range electrostatics. PET-MAD's energies favour large dipoles more than r²SCAN's do, so it probably exaggerates differences between layers. The slab's free faces can set its gap. The melt's height is fixed by an assumed volume for each oxide, which the added thickness mostly repeats.", "note": "This is one small glass. Its step scatters from glass to glass by 0.6 to 1.2 V, depending on the layer, so only the mean of many is a prediction. A state's shares are as the DFT code divides it among the atoms, and another division would give other shares.", "zero_of_the_shifts": "The blank only adds HfO₂ to HfO₂, which should shift nothing, yet its vacuum step lies 0.26 ± 0.05 V from that of the stack with no layer, for an unknown cause. So the zero of these shifts is unsure by about that much, and those from the blank were mostly more negative than the measured ones.", "threshold_shift_of_all_cells_V": {"mean": 0.003, "standard_error": 0.065, "cells": 126, "mean_from_the_stack_with_no_layer": 0.259}, "r2SCAN": {"vacuum_step_hafnia_less_silica_eV": -2.215, "slab_gap_eV": 3.395, "highest_filled_state_shares": {"Si": 0.04, "O": 0.95, "Hf": 0.0, "Ti": 0.01, "Ga": 0.01}, "lowest_empty_state_shares": {"Si": 0.01, "O": 0.18, "Hf": 0.01, "Ti": 0.8, "Ga": 0.0}, "threshold_shift_V": 0.362, "largest_force_left_eV_per_angstrom": 0.042, "dopants": {"Ga": {"effective_coordination_number": 4.06, "oxygen_bond_angstrom": 1.853, "share_of_its_oxygens_on_Si": 0.71, "share_of_its_oxygens_on_Hf": 0.14}, "Ti": {"effective_coordination_number": 3.93, "oxygen_bond_angstrom": 1.835, "share_of_its_oxygens_on_Si": 0.5, "share_of_its_oxygens_on_Hf": 0.25}}, "Si_O_Si_bridges": 39, "oxygens_on_one_Si": 18, "O_O_bonds": 0}, "structure_from_the_learned_potentials": {"cell_angstrom": [10.5, 10.5, 29.0], "elements": "Si Si Si O O O O O Si O O O O O O O O O Si O Si O O O Si O O O O O Si O Si O O Si Si O Si Si Si O O O Si O O O Si O O Si O Si Si O O O O O O O O Si O O O Si Si O Si Si Hf O O Hf Hf O Hf O O O O O O Hf O Hf O Hf Hf O O Hf Hf O O O O Hf O O Hf O O O O Hf Hf Hf O Hf O O O O O Hf O O O O O Hf O Hf Hf O Hf O O O Hf O Hf O O O O O Hf O O O O O O O Ti Ga O Ti O Ti Ti O Ga O O O O Ti Ti O O O O", "tags": "10100011001001011011010010101011010110001111011001101101000110010101100012212221222112122222121212221112112111221111212111212122111122222121112111111111111111111111111", "positions_angstrom": [[6.989, 7.905, 12.954], [5.356, 6.507, 5.978], [5.6, 1.492, 9.325], [4.18, 5.397, 5.817], [1.628, 4.806, 5.745], [1.114, 8.47, 7.912], [4.996, 2.081, 10.748], [5.984, 1.407, 13.206], [8.049, 5.33, 6.19], [6.78, 2.412, 8.643], [9.588, 7.25, 16.218], [6.089, 2.103, 6.126], [2.906, 4.525, 8.041], [2.114, 4.481, 13.139], [0.042, 10.028, 6.113], [7.467, 3.447, 13.838], [8.154, 8.188, 14.019], [6.75, 5.894, 5.385], [2.811, 5.596, 9.267], [4.695, 9.773, 11.409], [1.043, 8.726, 6.32], [5.649, 7.995, 9.785], [2.514, 9.02, 5.761], [9.442, 9.755, 8.446], [0.497, 1.775, 9.664], [4.476, 9.098, 7.664], [2.314, 9.469, 12.52], [7.927, 3.803, 6.698], [1.649, 0.744, 14.689], [8.487, 1.21, 6.895], [0.237, 4.678, 10.403], [1.587, 0.842, 10.439], [0.017, 8.71, 9.07], [3.657, 6.873, 12.554], [3.513, 2.834, 6.104], [3.21, 1.137, 14.658], [9.779, 1.48, 12.275], [0.571, 7.324, 5.659], [4.574, 1.642, 6.477], [4.758, 7.742, 8.498], [4.875, 2.266, 12.382], [9.621, 1.728, 10.673], [6.368, 0.088, 9.662], [8.752, 1.193, 13.523], [0.358, 5.767, 6.098], [0.928, 3.311, 9.86], [0.733, 8.974, 10.462], [5.62, 6.753, 7.561], [9.351, 6.058, 8.624], [1.352, 5.793, 9.991], [9.274, 4.876, 9.705], [4.083, 9.208, 6.083], [3.692, 5.016, 10.506], [0.527, 4.202, 13.304], [9.804, 0.37, 7.317], [9.579, 7.435, 9.388], [4.896, 7.964, 5.359], [0.142, 5.61, 7.719], [4.504, 1.344, 8.082], [6.838, 6.297, 12.74], [10.36, 4.803, 11.96], [0.369, 1.413, 8.022], [4.37, 0.25, 5.659], [4.783, 6.522, 16.183], [9.456, 5.36, 5.363], [10.358, 4.769, 14.656], [3.315, 7.041, 8.664], [1.303, 10.079, 11.483], [6.01, 9.338, 10.628], [8.207, 6.273, 7.51], [3.06, 4.377, 6.418], [7.349, 2.369, 7.107], [6.502, 7.666, 18.314], [9.899, 5.174, 23.585], [6.402, 7.981, 23.64], [8.159, 10.345, 19.486], [1.153, 9.132, 23.209], [9.901, 10.424, 23.586], [8.15, 3.881, 23.214], [4.335, 3.262, 18.546], [1.151, 7.662, 21.819], [1.149, 5.138, 21.627], [2.9, 5.174, 23.581], [9.871, 3.702, 19.815], [7.141, 10.283, 15.422], [2.901, 1.298, 22.111], [10.006, 2.114, 16.083], [8.153, 9.131, 23.214], [6.398, 2.731, 23.641], [6.4, 1.295, 22.116], [1.15, 3.882, 23.209], [8.148, 2.41, 21.827], [6.663, 3.789, 19.224], [2.902, 6.548, 22.111], [8.292, 4.929, 19.459], [4.659, 10.387, 21.628], [6.527, 9.072, 19.742], [2.902, 7.984, 23.636], [4.656, 5.138, 21.629], [4.651, 3.882, 23.211], [2.899, 1.009, 19.901], [1.511, 3.412, 18.343], [1.105, 10.161, 19.512], [8.152, 7.661, 21.825], [9.799, 9.062, 19.7], [6.437, 2.338, 16.122], [8.15, 5.135, 21.631], [2.663, 7.544, 18.229], [9.898, 7.619, 18.267], [2.906, 1.954, 17.885], [4.654, 7.662, 21.823], [9.899, 1.296, 22.114], [2.748, 8.945, 19.842], [9.916, 6.31, 19.986], [5.885, 7.818, 16.21], [6.383, 6.294, 19.986], [8.15, 10.386, 21.631], [6.181, 2.116, 18.088], [6.4, 5.172, 23.588], [9.943, 1.06, 19.949], [2.994, 5.94, 19.736], [0.997, 6.248, 18.047], [1.149, 10.387, 21.627], [10.046, 2.348, 18.144], [9.904, 7.984, 23.637], [4.576, 10.008, 19.588], [4.655, 9.132, 23.212], [1.149, 2.411, 21.82], [1.021, 4.925, 19.526], [4.671, 0.69, 17.938], [6.339, 1.048, 19.961], [8.132, 8.951, 17.706], [6.402, 6.546, 22.115], [4.652, 2.412, 21.822], [9.9, 6.547, 22.113], [6.401, 10.422, 23.59], [2.902, 10.424, 23.579], [8.153, 1.404, 18.142], [2.899, 2.734, 23.635], [8.134, 6.431, 18.145], [4.883, 4.946, 19.456], [1.106, 0.938, 17.929], [9.901, 2.734, 23.638], [1.109, 8.766, 17.924], [3.517, 1.811, 13.177], [0.216, 2.573, 13.119], [5.219, 5.892, 17.674], [4.021, 10.242, 14.862], [3.602, 5.162, 12.321], [3.915, 8.685, 12.617], [7.202, 8.802, 11.612], [6.511, 4.972, 13.967], [0.085, 0.091, 12.448], [10.415, 1.002, 14.806], [8.514, 8.893, 15.667], [3.291, 7.071, 16.371], [5.558, 9.422, 15.211], [5.556, 8.44, 13.619], [3.344, 2.107, 15.956], [9.901, 9.908, 15.546], [4.991, 5.518, 14.953], [7.152, 1.786, 14.528], [9.247, 5.403, 15.998], [9.214, 4.245, 17.503], [4.568, 8.36, 18.372], [5.036, 3.903, 12.717], [7.626, 5.514, 15.35]]}, "structure_after_r2SCAN": {"cell_angstrom": [10.5, 10.5, 29.0], "elements": "Si Si Si O O O O O Si O O O O O O O O O Si O Si O O O Si O O O O O Si O Si O O Si Si O Si Si Si O O O Si O O O Si O O Si O Si Si O O O O O O O O Si O O O Si Si O Si Si Hf O O Hf Hf O Hf O O O O O O Hf O Hf O Hf Hf O O Hf Hf O O O O Hf O O Hf O O O O Hf Hf Hf O Hf O O O O O Hf O O O O O Hf O Hf Hf O Hf O O O Hf O Hf O O O O O Hf O O O O O O O Ti Ga O Ti O Ti Ti O Ga O O O O Ti Ti O O O O", "tags": "10100011001001011011010010101011010110001111011001101101000110010101100012212221222112122222121212221112112111221111212111212122111122222121112111111111111111111111111", "positions_angstrom": [[7.514, 7.835, 12.644], [5.356, 6.507, 5.978], [5.656, 1.422, 9.254], [4.18, 5.397, 5.817], [1.628, 4.806, 5.745], [1.114, 8.47, 7.912], [5.143, 2.029, 10.67], [6.286, 1.432, 13.127], [8.049, 5.33, 6.19], [6.78, 2.412, 8.643], [10.118, 7.255, 15.901], [6.089, 2.103, 6.126], [2.906, 4.525, 8.041], [2.437, 4.483, 13.027], [0.042, 10.028, 6.113], [7.94, 3.38, 13.502], [8.707, 8.224, 13.665], [6.75, 5.894, 5.385], [2.868, 5.594, 9.263], [5.188, 9.893, 11.578], [1.043, 8.726, 6.32], [5.576, 8.007, 9.833], [2.514, 9.02, 5.761], [9.442, 9.755, 8.446], [0.646, 1.763, 9.604], [4.476, 9.098, 7.664], [2.685, 9.336, 12.133], [7.927, 3.803, 6.698], [2.152, 0.488, 14.588], [8.487, 1.21, 6.895], [0.32, 4.67, 10.369], [1.798, 0.818, 10.268], [0.017, 8.71, 9.07], [4.02, 6.901, 12.591], [3.513, 2.834, 6.104], [3.676, 0.926, 14.418], [10.128, 1.458, 12.228], [0.571, 7.324, 5.659], [4.574, 1.642, 6.477], [4.758, 7.742, 8.498], [5.163, 2.252, 12.271], [9.824, 1.645, 10.661], [6.452, 0.011, 9.462], [9.141, 1.105, 13.464], [0.358, 5.767, 6.098], [1.017, 3.308, 9.818], [0.708, 9.021, 10.454], [5.62, 6.753, 7.561], [9.351, 6.058, 8.624], [1.421, 5.793, 9.982], [9.335, 4.879, 9.724], [4.083, 9.208, 6.083], [3.835, 5.077, 10.464], [0.868, 4.174, 13.213], [9.804, 0.37, 7.317], [9.595, 7.428, 9.39], [4.896, 7.964, 5.359], [0.142, 5.61, 7.719], [4.504, 1.344, 8.082], [7.442, 6.219, 12.428], [10.544, 4.746, 11.951], [0.369, 1.413, 8.022], [4.37, 0.25, 5.659], [5.442, 6.46, 15.901], [9.456, 5.36, 5.363], [10.787, 4.719, 14.604], [3.315, 7.041, 8.664], [1.577, 10.05, 11.318], [6.236, 9.321, 10.538], [8.207, 6.273, 7.51], [3.06, 4.377, 6.418], [7.349, 2.369, 7.107], [7.156, 7.606, 18.046], [10.587, 5.118, 23.283], [7.09, 7.925, 23.338], [8.82, 10.271, 19.19], [1.841, 9.076, 22.907], [10.589, 10.368, 23.284], [8.838, 3.825, 22.912], [4.994, 3.218, 18.275], [1.839, 7.606, 21.517], [1.837, 5.082, 21.325], [3.588, 5.118, 23.279], [10.569, 3.669, 19.552], [7.587, 10.256, 15.225], [3.589, 1.242, 21.809], [10.693, 2.106, 15.871], [8.841, 9.075, 22.912], [7.086, 2.675, 23.339], [7.088, 1.239, 21.814], [1.838, 3.826, 22.907], [8.836, 2.354, 21.525], [7.313, 3.738, 19.021], [3.59, 6.492, 21.809], [8.967, 4.873, 19.161], [5.347, 10.331, 21.326], [7.182, 9.006, 19.488], [3.59, 7.928, 23.334], [5.344, 5.082, 21.327], [5.339, 3.826, 22.909], [3.584, 0.957, 19.609], [2.184, 3.373, 18.051], [1.774, 10.099, 19.213], [8.84, 7.605, 21.523], [10.472, 9.009, 19.385], [7.066, 2.44, 15.937], [8.838, 5.079, 21.329], [3.332, 7.498, 17.925], [10.569, 7.598, 17.925], [3.576, 1.894, 17.638], [5.341, 7.606, 21.521], [10.587, 1.24, 21.812], [3.42, 8.889, 19.536], [10.57, 6.278, 19.663], [6.569, 7.732, 15.935], [7.077, 6.244, 19.681], [8.838, 10.33, 21.329], [6.859, 2.086, 17.867], [7.088, 5.116, 23.286], [10.624, 1.001, 19.664], [3.659, 5.906, 19.438], [1.646, 6.205, 17.722], [1.837, 10.331, 21.325], [10.712, 2.3, 17.9], [10.592, 7.927, 23.335], [5.262, 9.95, 19.296], [5.342, 9.076, 22.91], [1.837, 2.355, 21.518], [1.696, 4.897, 19.215], [5.368, 0.647, 17.675], [7.02, 0.982, 19.689], [8.737, 8.89, 17.459], [7.09, 6.489, 21.813], [5.339, 2.356, 21.519], [10.588, 6.491, 21.81], [7.089, 10.366, 23.288], [3.59, 10.368, 23.277], [8.82, 1.337, 17.878], [3.587, 2.678, 23.333], [8.798, 6.336, 17.774], [5.556, 4.888, 19.17], [1.786, 0.885, 17.662], [10.589, 2.677, 23.336], [1.779, 8.721, 17.608], [3.805, 1.733, 13.004], [0.597, 2.539, 13.042], [5.861, 5.829, 17.393], [4.465, 9.958, 14.413], [3.937, 5.203, 12.271], [4.299, 8.734, 12.651], [7.571, 8.721, 11.279], [7.017, 4.906, 13.628], [0.54, 0.138, 12.443], [10.949, 0.913, 14.64], [8.997, 8.817, 15.374], [3.973, 7.08, 16.078], [6.097, 9.308, 14.915], [6.115, 8.247, 13.41], [4.006, 1.842, 15.7], [10.34, 9.89, 15.422], [5.531, 5.44, 14.68], [7.571, 1.767, 14.334], [9.641, 5.398, 15.858], [9.728, 4.119, 17.294], [5.244, 8.32, 18.075], [5.381, 3.88, 12.561], [8.088, 5.447, 15.085]]}, "run_times": ["melt and quench of 2 cells with the learned potential PET-MAD, 64 runs (167 atoms): 2,525 to 5,817 s each on 4 vCPUs (AMD EPYC, Intel Xeon).", "r²SCAN relaxation, 128 runs (167 atoms): 104 to 1,191 s each on 16 vCPUs (AMD EPYC, Intel Xeon).", "HSE06 single point, 4 runs (167 atoms): 773 to 1,158 s each on 16 vCPUs (Intel Xeon)."]}